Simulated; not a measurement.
{"formula": "TaAlSi", "space_group": "Fdd2", "property": "electric field gradients and quadrupole couplings", "method": {"name": "r²SCAN", "program": "dft", "known_error": "In our tests on 74 crystals, 83 quadrupole couplings of various elements lay typically 10% from the measured ones, and within 25% four times in five, though small ones can be far off."}, "notes": ["The gradients are for atoms at rest. Vzz is the tensor's principal value of largest size. A coupling is the size of eQVzz/h, for the isotope's tabulated quadrupole moment Q (Stone, IAEA, INDC(NDS)-0833, 2021).", "Spin–orbit coupling is left out, which can move the gradients at and beside Ta. In our tests it moved some heavy elements' by next to nothing, and Bi's in Bi₂Se₃ by over half."], "caution": "Some of these results are doubtful; see the notes after them.", "structure": {"cell": {"a": 4.964, "b": 8.835, "c": 8.396}, "sites": [["Ta", "8a", 0, 0, 0], ["Al", "8a", 0, 0, 0.341], ["Si", "8a", 0, 0, 0.6679]], "relaxed_in": "r²SCAN", "starting_structure": "a calculated one from the Alexandria database"}, "values": {"sites": {"Ta": {"Vzz_1e21_V_per_m2": 3.71, "asymmetry": 0.87, "isotope": "181Ta", "quadrupole_coupling_size_MHz": 284, "highest_NQR_line_MHz": 56.0}, "Al": {"Vzz_1e21_V_per_m2": -2.51, "asymmetry": 0.06, "Vzz_axis": "at 74° to its shortest bond (to Si)", "isotope": "27Al", "quadrupole_coupling_size_MHz": 8.89, "highest_NQR_line_MHz": 2.67}, "Si": {"Vzz_1e21_V_per_m2": -3.43, "asymmetry": 0.14}}}, "ground_state": {"method": "r²SCAN", "program": "dft", "energy_above_hull_meV_per_atom": 69, "magnetic_order": "none"}, "notes_on_the_results": {"notes": ["Among the atoms of Al, Vzz lies along 2 different directions.", "By Löwdin's projections, Al's p orbital along the axis of Vzz holds 0.83 electrons, and the two across it 0.69 each on average. These counts move charge from anions to cations, so they compare only between sites with like neighbours, and to about 0.03 electron. In our tests an imbalance of under 0.2 electron followed the gradient poorly.", "At Ta and Si, a coarser mesh of k-points may change the gradient by up to a quarter, or by 0.04 × 10²¹ V/m² where it is small.", "Where the asymmetry is near 1, Vzz's sign and axis say little."]}, "run_times": {"this_property": ["r²SCAN single point with electric field gradients, 2 runs (6 atoms): 9 s (13×13×13 k-mesh) and 15 s (17×17×17 k-mesh) on 16 vCPUs (AMD EPYC).", "r²SCAN single point (6 atoms, 10×10×10 k-mesh): 18 s on 4 vCPUs (AMD EPYC).", "Together these used 7.6 vCPU-minutes."]}}